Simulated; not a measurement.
{"property": "core-level binding energies and their shifts (XPS)", "surface": "amorphous SiO₂ with 4.1 OH per nm²", "species": "GaCl3 (gallium trichloride), adsorbed whole. Its Ga is bonded to 1 O of the surface. It accepts 1 hydrogen bond.", "structure_from": "r²SCAN+rVV10 in our DFT code relaxed it, after a search with a learned potential. It's the lowest structure found in which the adsorbate stays whole, and its reactions, which may lead lower, weren't searched for. In that functional it lies at -1.38 eV from the clean slab and the free adsorbate.", "series": ["Core levels after adsorption of compounds of Ga on amorphous SiO₂ with 4.1 OH per nm², changing the ligands", "Core levels after adsorption of the compounds MCl3 on amorphous SiO₂ with 4.1 OH per nm², changing the central atom M", "Core levels after adsorption of GaCl3 on hydroxylated amorphous oxides, changing the oxide", "Core levels after adsorption of GaCl3 on hydroxylated SiO₂, changing its form and face", "Core levels after adsorption of GaCl3 on the metals, nitrides and oxides that meet in selective deposition, changing the surface"], "slab": "The slab was cut from a glass that the learned potential PET-MAD-S 1.6 quenched from the melt, and that r²SCAN+rVV10 relaxed to zero stress. Its lower part is held, and the cut bonds there are capped with H or OH. That potential chose which silanols to condense, and annealed the top, and r²SCAN+rVV10 then chose among several forms. Here its cell has 60 O, 29 Si, 12 H, Ga and 3 Cl in all, on 1.45 nm², which makes 0.69 of the added species per nm². This is one patch of 1.5 nm² of one glass, whose sites differ from each other and from other patches'. It has strained small rings, and hollows about 5 Å deep. The clean face is metastable, as a rearranged form of a slab of 101 atoms lies about 1.6 eV lower in r²SCAN+rVV10.", "definition": "A binding energy is the energy that takes one electron out of that atom's core shell, with the other electrons relaxed and the nuclei held, as in the main line of an X-ray photoelectron spectrum (XPS). It counts from the clean face's vacuum level, with the substrate's own lines held where they are on the clean face, as spectra are aligned in practice. A measured spectrum counts from the sample's Fermi level, and so lies several eV lower, so it's the distances between the lines here, the substrate's included, that compare with one. A shift is this line less the other, so that a positive one is a higher binding energy. Its initial-state part is the change in the depth of the shell's Kohn–Sham level without a hole, and its final-state part is the rest, which is negative where the hole is better screened. Satellites, multiplets and vibrations are left out.", "method": "Plane-wave PAW DFT in VASP 6.6.1, in r²SCAN, HSE06 and PBEsol, all on that one structure, with a cutoff of 450 eV, real-space projectors, Gaussian smearing of 0.05 eV, the Γ point, and the Coulomb kernel cut off across the vacuum. The PAW files are O, Si_GW, H, Ga_d and Cl_GW. Each energy is the difference of two self-consistent total energies, with and without the hole (ΔSCF). The hole is spherical and has no spin, and the rest of the core is frozen. The runs have no spin. The electron leaves the slab. Our own classical correction turns the thin slab, with a hole in every cell, into a thick solid with one hole. It treats the hole as a charge in a layered dielectric (after Komsa and Pasquarello, Phys. Rev. Lett. 110, 095505, 2013), whose permittivity is the slab's own answer to a field in r²SCAN. With a hole the bands' fillings are held, with few or no empty bands, so VASP's warnings of too few bands and of their order are expected. The energy is minimised until a step gains under 3 meV, or for at most 16 steps (twice, if those still gain over 30), in PBEsol from the ground state's orbitals, and then in each other functional from the last one's. That aims at the state which grows out of the ground state, though where the hole pulls an empty level down, electrons can drift into it. Charges are Bader's, from critic2, and count the hole's own. They're only a rough guide to a shift, since a hole makes its atom's basin swell, and the border between two atoms of one element moves easily. So a species' gain of Bader electrons overstates what the hole draws from the slab, most of all where its atom is bonded to the surface. A bond here is a distance within about 0.4 Å of the sum of two covalent radii.", "scale": "The calculation gives only differences, so each functional is made to match one measured line of each element, which no shift depends on: Ga 2p3/2 at 1116.4 eV from the Fermi level in gallium (as given by the X-Ray Data Booklet), with HSE06 made to match r²SCAN on GaMe3 gas instead; Cl 2p3/2 at 207.39 eV in HCl gas (as given by Beach, 1985); O 1s at 539.9 eV in H2O gas (as given by Ozaki et al., 2016); Si 2p3/2 at 107.1 eV in SiH4 gas (our estimate from the 107.3 eV that Ozaki et al., 2016 give for Si 2p, which we take for the doublet's centre). ", "known_errors": "Our lab check was on OH, water and small molecules on oxides, half of them on TiO₂. r²SCAN missed 14 measured shifts between two lines of one element in one sample by 0.30 eV on average, or 11% of their mean size (HSE06 by 0.31 eV and PBEsol by 0.29 eV), and by 1.1 at most, and had the right sign in 14 of the 14 of 0.2 eV or more. It missed 4 distances between lines of unlike elements by 0.34 eV on average, or 0.16% (HSE06 by 0.26 eV and PBEsol by 0.53 eV), and by 0.5 at most. That met our own marks. It had no case like this one, with such a species on this sort of substrate, so these values' errors may be larger. The scale of Ga is set in a metallic crystal, and carries over to other materials less well. On such scales r²SCAN's binding energies of gases were off from measurements by -0.1 to +0.1 eV for Sn, -1.2 to -0.3 eV for Ti, -1.1 to -0.3 eV for Cr, +0.3 to +0.4 eV for Fe and +0.2 to +0.9 eV for Co (at most 0.3%), and no other element was tested. A distance between such a line and another element's has that error too, and shifts between like compounds should be surer. On the molecules by which we chose the PAW files, r²SCAN's shifts differed on average from those of all-electron PySCF, whose whole core relaxes, by 0.04 eV for Ga (2%; 4 molecules; 0.29 eV in the final-state part alone), 0.09 eV for Cl (3%; 7 molecules; 0.03 eV in the final-state part alone), 0.03 eV for O (2%; 8 molecules; 0.05 eV in the final-state part alone) and 0.18 eV for Si (7%; 6 molecules; 0.11 eV in the final-state part alone). In tests on a few insulators and semiconductors, a line moved by 0.03 eV on average and 0.16 at most with the holes twice as far apart, at the same coverage (21 holes, in PBEsol); by 0.03 eV on average and 0.10 at most with a thicker slab (9 holes, in PBEsol); by 0.01 eV on average and 0.08 at most with a finer k-mesh (15 holes, in PBEsol); by 0.03 eV on average and 0.13 at most with a cutoff of 600 eV and exact projectors (9 holes, in r²SCAN). Between our thin slabs of one compound, the distance of the substrate's own lines from each other varies by up to about 0.4 eV (0.7 in SrTiO₃). No shift of a surface species from a free molecule was checked against measurements, and such a one also has the error of the face's vacuum level. The lines are for this coverage, and include the field of the species in the other cells. In three PBEsol tests outside metals, a quarter of the coverage moved a line by 0.14 to 0.37 eV, or 14 to 27% of the species' change to the vacuum level. A line also depends on its structure: bonds 0.02 Å shorter moved one molecule's Hf 4f by 0.22 eV.", "substrate": {"about": "Its own lines are of a hole on one atom near the clean slab's middle, which is only 5 Å under its outermost atoms, moved by their initial-state shifts to the mean of that element's atoms there.", "binding_energy_eV": {"Si 2p3/2": {"r²SCAN": 108.86, "HSE06": 108.91, "PBEsol": 108.59}, "O 1s": {"r²SCAN": 538.2, "HSE06": 538.17, "PBEsol": 538.16}}, "standard_deviation_of_those_atoms'_levels_in_r²SCAN_eV": {"Si": 0.18, "O": 0.16}, "electronic_permittivity_in_the_slab's_middle_in_r²SCAN": 2.3, "change_of_the_vacuum_level_from_the_clean_face's_in_r²SCAN_eV": 0.67}, "lines": [{"line": "Ga 2p3/2", "atom": "Ga1", "which_is": "Ga in GaCl3, bonded to 3 Cl, and to O of the surface", "atoms_like_it_with_itself": 1, "bond_lengths_ang": {"Cl": [2.12, 2.13, 2.19], "surface O": [1.99]}, "height_over_the_clean_face's_outermost_heavy_atom_ang": 1.8, "binding_energy_eV": {"r²SCAN": 1124.38, "HSE06": 1124.47, "PBEsol": 1124.12}, "in_r²SCAN": {"bader_charge_without_and_with_the_hole_e": [1.67, 1.99], "species'_gain_of_bader_electrons_with_the_hole": 0.13, "correction_for_the_hole's_images_already_included_eV": 2.56}}, {"line": "Cl 2p3/2", "atom": "Cl2", "which_is": "Cl in GaCl3, bonded to Ga", "atoms_like_it_with_itself": 3, "bond_lengths_ang": {"Ga": [2.13]}, "height_over_the_clean_face's_outermost_heavy_atom_ang": 1.9, "binding_energy_eV": {"r²SCAN": 204.68, "HSE06": 204.68, "PBEsol": 204.67}, "in_r²SCAN": {"bader_charge_without_and_with_the_hole_e": [-0.57, 0.14], "species'_gain_of_bader_electrons_with_the_hole": 0.08, "range_of_the_like_atoms'_initial-state_shifts_from_this_one_eV": [-0.1, 0.33], "correction_for_the_hole's_images_already_included_eV": 2.56}}, {"line": "O 1s", "atom": "O3", "which_is": "surface O bonded to H and Si, and to Ga of the species", "atoms_like_it_with_itself": 1, "bond_lengths_ang": {"H": [1.02], "Si": [1.65], "species Ga": [1.99]}, "hydrogen_bonds": ["donated to O, 1.50 Å from the H"], "height_over_the_clean_face's_outermost_heavy_atom_ang": -0.1, "binding_energy_eV": {"r²SCAN": 539.02, "HSE06": 539.02, "PBEsol": 538.94}, "shifts": [{"from": "the substrate's own line", "eV": {"r²SCAN": 0.81, "HSE06": 0.85, "PBEsol": 0.78}, "initial-state_part_in_r²SCAN_eV": 0.84, "final-state_part_in_r²SCAN_eV": -0.03}], "in_r²SCAN": {"bader_charge_without_and_with_the_hole_e": [-1.49, -0.88], "correction_for_the_hole's_images_already_included_eV": 2.4}}], "agreement_of_the_functionals": {"shifts_whose_sign_they_agree_on": 1, "shifts_whose_sign_they_disagree_on": 0, "their_mean_span": "0.07 eV, or 9% of the shifts' mean size"}, "clean_face's_top_atoms'_binding_energies_in_r²SCAN_eV": ["O bonded to H and Si, 0.0 Å deep: 537.80", "O bonded to H and Si, 0.4 Å deep: 538.92", "O bonded to 2 Si, 2.8 Å deep: 538.15"], "structure": {"about": "In Å, with z along the outward normal. The atoms with lines are numbered, and the rest of the species and the slab's nearest atoms follow.", "cell_ang": [[12.048, 0.0, 0.0], [-0.184, 12.041, 0.0], [0.0, 0.0, 24.0]], "atoms": ["Ga1 0.00 0.00 0.00", "Cl2 -0.28 -2.11 0.08", "O3 -0.56 0.45 -1.86", "Cl 2.11 0.59 -0.14", "Cl -1.16 1.32 1.19", "H -0.27 1.41 -2.08", "Si -0.51 -0.55 -3.17", "H 3.08 -1.01 -1.46", "O 0.49 2.66 -2.40", "O -0.77 0.42 -4.45", "O -1.68 -1.63 -3.05", "O 0.86 -1.42 -3.15", "H 1.38 2.54 -2.01", "H 3.84 2.84 -1.40", "O 3.33 -1.63 -2.16", "O 3.23 2.95 -2.14"]}, "run_times": ["the ground state of a slab in VASP, in PBEsol and then r²SCAN and then HSE06, with its answer to a field (105 atoms): 958 s on 16 vCPUs (AMD EPYC).", "a core hole of a slab in VASP, in PBEsol and then r²SCAN and then HSE06, 3 runs (105 atoms): 357 to 608 s each on 16 vCPUs (AMD EPYC, Intel Xeon)."]}